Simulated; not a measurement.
{"formula": "Li2MnPaSe4", "space_group": "I-4m2", "property": "band gap", "method": {"name": "HSE06, without phonons or spin–orbit coupling", "program": "dft", "known_error": "We have no test on such magnets, and in our tests on four magnetic dioxides of actinides HSE06 missed the measured gap by 0.3 eV on average."}, "notes": ["Whether the gap is direct is judged in the zone of the magnetic cell, which is twice as large as the crystal's primitive cell and folds its bands.", "HSE06 can hold up moments and open a false gap in a compound that is really a metal, as many with one d electron or a mixed valence are.", "HSE06 with spin–orbit coupling isn't set up here for magnets.", "Spin–orbit coupling, which is left out, splits a partly filled f shell, and may change this gap markedly.", "The remaining notes are on the crystal's structure and ground state.", "Few compounds of Pa have been made, so a missing competing phase is likelier than usual.", "A partly filled 5f shell has several states in r²SCAN, and a calculation can end in one that is up to 0.1 eV per atom above the lowest, with another gap and another ranking of the magnetic orders.", "r²SCAN puts the filled 5f levels of protactinium too high and the empty ones too low, so the real gap may be much wider than r²SCAN's.", "The ground state's two gaps alone don't show whether spin–orbit coupling has inverted the bands.", "r²SCAN can choose the wrong magnetic order, or give one to a crystal that really has none."], "caution": "Some of these results are doubtful; see the notes after them.", "structure": {"cell": {"a": 5.682, "c": 11.078}, "sites": [["Li", "2a", 0, 0, 0], ["Li", "2c", 0, 0.5, 0.25], ["Mn", "2b", 0, 0, 0.5], ["Pa", "2d", 0, 0.5, 0.75], ["Se", "4e", 0, 0, 0.259], ["Se", "4f", 0, 0.5, 0.0024]], "relaxed_in": "r²SCAN", "starting_structure": "a calculated one from the Alexandria database"}, "values": {"band_gap_eV": 1.84, "gap_type": "direct", "least_direct_gap_eV": 1.84, "band_gap_with_spin_orbit_eV": null}, "ground_state": {"method": "r²SCAN", "program": "dft", "energy_above_hull_meV_per_atom": 41, "band_gap_eV": 0.47, "band_gap_with_spin_orbit_eV": 0.31, "magnetic_order": "antiferromagnetic"}, "notes_on_the_results": {"notes": ["HSE06's state is the lower of two that were found with the d or f orbitals filled differently, by 9 meV per atom.", "The remaining notes are on the crystal's structure and ground state.", "The ground state's moments on protactinium are the spins alone, without the orbital moments that spin–orbit coupling brings. The real moments on protactinium, and their order, may be quite different, or they may vanish.", "In its magnetic order, a distortion shifts atoms by up to 0.03 Å, which is averaged out in the structure that is given."]}, "run_times": {"this_property": ["HSE06 single point with band energies, 2 runs (16 atoms, 3×3×3 k-mesh, bands at 9 k-points, spin-polarised): 11 to 18 min each on 16 vCPUs (Intel Xeon).", "PBEsol+U single point, 3 runs (16 atoms, 8 k-points, spin-polarised): 20 s to 3.0 min each on 4 vCPUs (Intel Xeon), summing to 4.3 min.", "PBEsol+U search for the lowest filling of the orbitals (16 atoms, 8 k-points, spin-polarised, light settings): 2.0 min on 4 vCPUs (Intel Xeon).", "Together these used 8.3 vCPU-hours."]}}